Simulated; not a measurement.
{"formula": "Al2O3", "space_group": "R-3c", "property": "the electronic and static permittivities, Born charges and optical vibrations at Γ", "method": {"name": "the dielectric response, starting from the crystal as relaxed in r²SCAN+rVV10", "program": "our DFT code", "run_in": "r²SCAN+rVV10", "as_run": ["Our DFT code calculated the response to a field by perturbation theory in r²SCAN, and the vibrations at Γ from displacements in r²SCAN+rVV10, for the relaxed crystal."], "by_quantity": ["birefringence: r²SCAN, of the electrons alone, at long wavelengths; in size", "electronic permittivity: r²SCAN", "refractive index: r²SCAN, of the electrons alone, at long wavelengths"], "in_general": "Perturbation theory gives the electronic permittivity and, except in most magnets, the Born charges. Where it can't take the ground state's functional, another stands in. Harmonic vibrations give the ions' part. Against measurements, r²SCAN's electronic permittivity was typically 5% off (HSE06's 2%), at worst 31% high or 66% low, and the top frequency 3%. Across 120 crystals, r²SCAN's static permittivity was typically 4% off below 20, and 21% above. Our DFT code gives the electrons' response and force constants. A repeat uses VASP. Our own scripts take slopes where runs give only forces or Berry phases, impose symmetry and sum rules, find the modes, and apply Gonze and Lee's formulas."}, "notes": ["Our DFT code calculated the response to a field by perturbation theory in r²SCAN, and the vibrations at Γ from displacements in r²SCAN+rVV10, for the relaxed crystal."], "values": {"electronic_permittivity": "3.05 (in r²SCAN)", "static_permittivity": 9.8, "refractive_index": "1.747 (in r²SCAN)", "birefringence": "0.009 (in r²SCAN)", "lowest_optical_vibration_at_Γ_in_cm⁻¹": 309, "highest_vibration_at_Γ_without_the_longitudinal_shift_in_cm⁻¹": 763, "highest_vibration_at_Γ_with_the_longitudinal_shift_in_cm⁻¹": 911}, "structure": {"cell": {"a": 4.752, "c": 12.972}, "sites": [["Al", "12c", 0, 0, 0.148], ["O", "18e", 0.3064, 0, 0.25]], "relaxed_in": "r²SCAN+rVV10", "starting_structure": "a measured one from the Crystallography Open Database"}, "notes_on_the_results": {"notes": ["Electronic permittivity ε∞, with the ions held: 3.06 in the plane of a and b and 3.03 along c, with a mean of 3.05. Well below the gap and above the vibrations, the mean gives a refractive index of 1.747, and the birefringence is 0.009, with the lower index for a field along c.", "Born charges in e, as means over directions: Al +2.97, O −1.98 (principal values −2.23, −2.08 and −1.62).", "Static permittivity, with the ions free and the cell held: 9.16 in the plane of a and b and 11.1 along c, with a mean of 9.81. Of the 6.76 that the ions add to the mean, 2.12 comes from the vibration at 400 cm⁻¹ (kinetic energy 65% O and 35% Al), 2.00 from that at 576 cm⁻¹ (73% O and 27% Al) and 1.75 from that at 443 cm⁻¹ (59% O and 41% Al). The lowest vibration that adds 0.1 or more is at 388 cm⁻¹ (73% Al and 27% O), and adds 0.18. The polar vibrations' mean frequency, weighted by what each adds and taken over inverse squares, is 464 cm⁻¹.", "Optical vibrations at Γ, without the longitudinal shift, run from 309 to 763 cm⁻¹, and number 27. The lowest one's kinetic energy is 97% Al, and the highest one's 98% O. With the field that a long polar wave brings, the highest frequency in any direction is 911 cm⁻¹, and that vibration's kinetic energy is 54% O and 46% Al."]}, "run_times": {"this_calculation": ["Our DFT code, r²SCAN+rVV10 finite-difference Γ-point phonons with their ground state (10 atoms, 100 k-points): 4.3 min on 16 vCPUs (Intel Xeon).", "Our DFT code, r²SCAN DFPT permittivity and Born charges with their ground state (10 atoms, 100 k-points, 144-point k-mesh for the field's response in a reduced basis): 3.5 min on 4 vCPUs (Intel Xeon).", "Together these used 83 vCPU-minutes."]}}